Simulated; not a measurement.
{"formula": "C6H10Br2HgN2S4", "space_group": "P-1", "property": "spin–orbit splittings at the band edges", "method": {"name": "r²SCAN with spin–orbit coupling", "program": "dft", "known_error": "In our tests on 11 semiconductors with no atom heavier than tellurium, r²SCAN's split-off energies were typically 5% under the measured ones (in Carrier and Wei, arXiv:cond-mat/0403409), while its gaps are usually too narrow, and its spin splittings have had only one test against measurement (Sakano et al., arXiv:1205.3005)."}, "notes": ["The bands, and so the gap, were made self-consistent with spin–orbit coupling, with no atom moved.", "The crystal has an inversion, which with time reversal keeps every level twofold, so no band's spins are split.", "Coordinates of k are in the reciprocal axes of the conventional cell.", "The remaining notes are on the crystal's structure and ground state.", "In a crystal of molecules, the gap in r²SCAN+rVV10 was typically 35 to 45% narrower than by G₀W₀ in our tests."], "values": {"r²SCAN_gap_without_the_coupling_eV": 3.19, "r²SCAN_gap_with_the_coupling_eV": 3.17, "valence_top_at": "near k = (0.1, 0.08, 0.19)", "conduction_bottom_at": "near k = (−0.07, 0.1, 0.29)", "valence_spin_splitting_meV": 0, "valence_spin_splitting_coefficient_α_eV_Å": 0, "conduction_spin_splitting_meV": 0, "conduction_spin_splitting_coefficient_α_eV_Å": 0}, "structure": {"cell": {"a": 7.503, "b": 8.88, "c": 10.918, "alpha": 82.99, "beta": 73.4, "gamma": 80.26}, "sites": [["N", "2i", 0.1212, 0.0762, 0.0793], ["N", "2i", 0.3171, 0.4287, 0.4904], ["H", "2i", 0.0757, 0.0953, 0.2754], ["H", "2i", 0.0603, 0.3663, 0.2529], ["H", "2i", 0.0693, 0.6114, 0.8634], ["H", "2i", 0.0432, 0.3828, 0.584], ["H", "2i", 0.1299, 0.8633, 0.78], ["H", "2i", 0.1182, 0.9619, 0.0739], ["H", "2i", 0.1285, 0.1131, 0.5935], ["H", "2i", 0.1945, 0.3688, 0.6848], ["H", "2i", 0.3145, 0.5441, 0.4926], ["H", "2i", 0.3532, 0.1226, 0.6161], ["Hg", "2i", 0.4109, 0.7185, 0.2337], ["C", "2i", 0.0186, 0.1498, 0.1965], ["C", "2i", 0.0444, 0.319, 0.1699], ["C", "2i", 0.1873, 0.3456, 0.5907], ["C", "2i", 0.2476, 0.1766, 0.5677], ["C", "2i", 0.252, 0.1477, 0.9976], ["C", "2i", 0.3999, 0.3598, 0.3839], ["S", "2i", 0.2601, 0.3266, 0.0398], ["S", "2i", 0.3557, 0.1725, 0.3955], ["S", "2i", 0.3978, 0.0688, 0.8641], ["S", "2i", 0.4623, 0.5659, 0.7538], ["Br", "2i", 0.1503, 0.7019, 0.1124], ["Br", "2i", 0.2244, 0.8088, 0.4687]], "relaxed_in": "r²SCAN+rVV10", "starting_structure": "a measured one from the Crystallography Open Database"}, "ground_state": {"method": "r²SCAN+rVV10", "program": "dft", "energy_above_hull_meV_per_atom": 176, "magnetic_order": "none"}, "notes_on_the_results": {"notes": ["Without the coupling, neither edge is a threefold level that lies clear of the other bands, so no split-off energy is given."]}, "run_times": {"this_property": ["r²SCAN single point, 2 runs (50 atoms): 24 s (18 k-points) and 32 s (60 k-points) on 16 vCPUs.", "r²SCAN single point with band energies, 3 runs (50 atoms, 18 k-points): from 25 s (bands at 15 k-points) to 48 s (bands at 78 k-points) on 16 vCPUs (Intel Xeon), summing to 1.7 min.", "r²SCAN+SOC single point with band energies (50 atoms, 18 k-points, with a search for the band edges): 82 min on 16 vCPUs (Intel Xeon).", "Together these used 23 vCPU-hours."]}}